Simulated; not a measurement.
{"formula": "Nb3Ir", "space_group": "Pm-3n", "property": "relaxed structure and ground state", "method": {"name": "r²SCAN", "program": "dft", "spin_orbit_shift_from": {"band gap": "r²SCAN+SOC", "formation energy": "r²SCAN+SOC"}, "in_general": "The crystal is relaxed with density functional theory in a plane-wave PAW code, using r²SCAN, a meta-GGA functional, with spin. DFT starts from a learned potential's guess (PET-MAD or PET-OMat) where that lies near the starting structure, and from the starting structure too where the guess goes far. A few collinear magnetic orders are tried wherever a moment survives, and the relaxation keeps the starting symmetry unless such an order lowers it. All this is at 0 K, for perfectly ordered crystals, without zero-point energy, spin–orbit coupling, a Hubbard U or long-range dispersion forces."}, "values": {"volume_Å3_per_atom": 17.06, "density_g_per_cm3": 11.46, "formation_energy_eV_per_atom": -0.487, "cohesive_energy_eV_per_atom": 7.09, "band_gap_eV": 0.0, "formation_energy_with_spin_orbit_eV_per_atom": -0.499, "band_gap_with_spin_orbit_eV": 0.0, "magnetic_order": "none"}, "structure": {"cell": {"a": 5.149}, "sites": [["Nb", "6c", 0.25, 0, 0.5], ["Ir", "2a", 0, 0, 0]], "relaxed_in": "r²SCAN", "starting_structure": "a measured one from the Crystallography Open Database", "before_relaxation": {"space_group": "Pm-3n", "cell": {"a": 5.131}, "sites": [["Nb", "6c", 0.25, 0, 0.5], ["Ir", "2a", 0, 0, 0]]}}, "measured": ["Measured at an unlisted temperature: a = 5.131 Å (Geller et al., Journal of the American Chemical Society 77, 1502, 1955; COD 4124664). The relaxed volume is 1.1% larger."], "notes_on_the_results": {"notes": ["Relaxed Nb₃Ir: space group Pm-3n, 8 atoms in the primitive cell, 17.06 Å³ per atom, 11.46 g/cm³", "Neighbours: Nb has 10 Nb (2 at 2.57 and 8 at 3.15 Å) and 4 Ir at 2.88 Å. Ir has 12 Nb at 2.88 Å [icosahedron].", "Formation energy: −0.487 eV per atom, from bcc Nb (space group Im-3m) and fcc Ir (space group Fm-3m).", "Magnetism: no moments. No lower state came from starting with parallel spins.", "Band gap (r²SCAN): none, so it is a metal. The density of states at the Fermi level, averaged over about 0.1 eV, is 0.54 per eV per atom.", "In r²SCAN it is a metal with spin–orbit coupling and without it. The coupling raises the density of states at the Fermi level by 0.01 per eV per atom, to 0.55.", "In r²SCAN the coupling lowers the formation energy by 0.012 eV per atom, to −0.499."]}, "run_times": {"this_calculation": ["r²SCAN single point, 5 runs (8 atoms): from 6 s (256 k-points, spin-polarised, light settings) to 13 s (686 k-points) on 4 vCPUs, summing to 44 s.", "r²SCAN relaxation (8 atoms, 7×7×7 k-mesh, 4 steps): 12 s on 4 vCPUs (AMD EPYC).", "r²SCAN single point with band energies (8 atoms, 500 k-points, bands at 78 k-points): 13 s on 4 vCPUs (Intel Xeon).", "r²SCAN single point with density of states (8 atoms, 128 k-points, 1,024-point k-mesh for the density of states): 8 s on 4 vCPUs (Intel Xeon).", "r²SCAN+SOC single point with density of states (8 atoms, 128 k-points, 1,024-point k-mesh for the density of states): 5 s on 16 vCPUs (AMD EPYC).", "Together these used 6.5 vCPU-minutes."]}}